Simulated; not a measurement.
{"formula": "ZrFeAs", "space_group": "I4/mmm", "property": "electric field gradients and quadrupole couplings", "method": {"name": "r²SCAN", "program": "dft", "known_error": "In our tests on 74 crystals, none a known magnet or with a U, 83 quadrupole couplings lay typically 10% from the measured ones, but small ones can be far off, and in four salts with nearly degenerate d orbitals Fe's Mössbauer splittings were mostly 1.6 to 3 times too large."}, "notes": ["The gradients are for atoms at rest. Vzz is the tensor's principal value of largest size. A coupling is the size of eQVzz/h, for the isotope's tabulated quadrupole moment Q (Stone, IAEA, INDC(NDS)-0833, 2021).", "The gradients are those of the magnetic state, whose order, uneven filling of the orbitals or slight distortion can give a site a gradient or an asymmetry that the structure's symmetry forbids. Where it makes a site's atoms differ, the largest is given. An NQR line leaves out the hyperfine field of that order, which would split it.", "The remaining notes are on the crystal's structure and ground state.", "r²SCAN puts the magnetic metals Cr, Fe and Co too low in energy beside many of their compounds, so one that has been made can seem unstable, most of all where that element is among its competing phases.", "In square sheets of Fe in tetrahedra, r²SCAN gives moments that are too large, and often a gap. Real crystals with such sheets are mostly metals, with smaller moments or, as in FeSe and LiFeAs, no magnetic order.", "r²SCAN can give a metal moments that are too large, or that the real one lacks, and can choose the wrong order."], "caution": "Some of these results are doubtful; see the notes after them.", "structure": {"cell": {"a": 3.782, "c": 13.623}, "sites": [["Zr", "4e", 0, 0, 0.1678], ["Fe", "4c", 0, 0.5, 0], ["As", "4e", 0, 0, 0.3715]], "relaxed_in": "r²SCAN", "starting_structure": "a calculated one from the Alexandria database"}, "values": {"sites": {"Zr": {"Vzz_1e21_V_per_m2": -4.37, "asymmetry": 0.0, "isotope": "91Zr", "quadrupole_coupling_size_MHz": 18.6, "highest_NQR_line_MHz": 5.58}, "Fe": {"Vzz_1e21_V_per_m2": -2.58, "asymmetry": 0.21}, "As": {"Vzz_1e21_V_per_m2": 4.64, "asymmetry": 0.0, "Vzz_axis": "along c (towards a neighbouring Zr)", "isotope": "75As", "quadrupole_coupling_size_MHz": 34.9, "highest_NQR_line_MHz": 17.5}}}, "ground_state": {"method": "r²SCAN", "program": "dft", "energy_above_hull_meV_per_atom": 75, "magnetic_order": "ferromagnetic", "kind_of_order_is_decided_in_this_method": false}, "notes_on_the_results": {"notes": ["By Löwdin's projections, As's p orbital along the axis of Vzz holds 1.31 electrons, and the two across it 1.31 each on average. These counts move charge from anions to cations, so they compare only between sites with like neighbours, and to about 0.03 electron. In our tests an imbalance of under 0.2 electron followed the gradient poorly.", "At Zr and Fe, a coarser mesh of k-points may change the gradient by up to a quarter, or by 0.04 × 10²¹ V/m² where it is small.", "The remaining notes are on the crystal's structure and ground state.", "The magnetic order is undecided, since the lowest states are too close to rank with confidence."]}, "run_times": {"this_property": ["r²SCAN single point with electric field gradients, 2 runs (6 atoms, spin-polarised): 33 s (1,944 k-points) and 57 s (4,096 k-points) on 16 vCPUs (Intel Xeon).", "r²SCAN single point (6 atoms, 972 k-points, spin-polarised): 63 s on 4 vCPUs (Intel Xeon).", "Together these used 28 vCPU-minutes."]}}